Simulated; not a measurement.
{"formula": "Ba2Bi2Si4O13", "space_group": "C2/c", "property": "spin–orbit splittings at the band edges", "method": {"name": "r²SCAN with spin–orbit coupling", "program": "dft", "known_error": "In our tests on 11 semiconductors with no atom heavier than tellurium, r²SCAN's split-off energies were typically 5% under the measured ones (in Carrier and Wei, arXiv:cond-mat/0403409), while its gaps are usually too narrow, and its spin splittings have had only one test against measurement (Sakano et al., arXiv:1205.3005)."}, "notes": ["The bands, and so the gap, were made self-consistent with spin–orbit coupling, with no atom moved.", "The crystal has an inversion, which with time reversal keeps every level twofold, so no band's spins are split.", "Coordinates of k are in the reciprocal axes of the conventional cell.", "The remaining notes are on the crystal's structure and ground state.", "With spin–orbit coupling a gap in r²SCAN is usually too narrow, so it needn't be nearer the real one than the gap without."], "caution": "The crystal's structure or ground state is in some doubt; see the notes after the results.", "values": {"r²SCAN_gap_without_the_coupling_eV": 4.47, "r²SCAN_gap_with_the_coupling_eV": 3.93, "valence_top_at": "near k = (0.6, 0.27, −0.56)", "conduction_bottom_at": "near k = (0.92, 0, −0.75)", "valence_spin_splitting_meV": 0, "valence_spin_splitting_coefficient_α_eV_Å": 0, "conduction_spin_splitting_meV": 0, "conduction_spin_splitting_coefficient_α_eV_Å": 0}, "structure": {"cell": {"a": 13.244, "b": 5.481, "c": 17.111, "beta": 102.69}, "sites": [["Ba", "8f", 0.1763, 0.0057, 0.3273], ["Bi", "8f", 0.1205, 0.0425, 0.0777], ["Si", "8f", 0.061, 0.4435, 0.6793], ["Si", "8f", 0.1318, 0.4673, 0.4516], ["O", "4e", 0, 0.6308, 0.25], ["O", "8f", 0.0248, 0.391, 0.9044], ["O", "8f", 0.1052, 0.2819, 0.1897], ["O", "8f", 0.1083, 0.1783, 0.4555], ["O", "8f", 0.152, 0.2449, 0.6844], ["O", "8f", 0.1694, 0.4073, 0.0381], ["O", "8f", 0.2124, 0.4946, 0.8915]], "relaxed_in": "r²SCAN", "starting_structure": "a guess, made by putting other elements into another crystal's structure, and relaxing or resizing it with learned potentials"}, "ground_state": {"method": "r²SCAN", "program": "dft", "energy_above_hull_meV_per_atom": 0, "magnetic_order": "none"}, "notes_on_the_results": {"notes": ["Without the coupling, the conduction edge at the zone-boundary point k = (1, 0, 0) has three levels within 132 meV. With it, the second pair of levels there lies 39 meV higher than the first, and the third 110 meV higher. The closest fit to one threefold level has a split-off energy of 49 meV. That doesn't count as a value, since the fit misses one of the levels by 32 meV.", "Without the coupling, the valence edge isn't a threefold level that lies clear of the other bands, so it gets no split-off energy.", "The remaining notes are on the crystal's structure and ground state.", "The ground state's band edges weren't searched for again with spin–orbit coupling, so its gap with that may be too wide.", "Without spin–orbit coupling, a wide gap in r²SCAN of an oxide of Bi is typically within about 10% of the measured edge of absorption."]}, "run_times": {"this_property": ["r²SCAN+SOC single point with band energies (42 atoms, 25 k-points, with a search for the band edges over many further k-points): 56 s on 16 vCPUs (AMD EPYC)."]}}